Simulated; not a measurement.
{"formula": "NiSnSbO6", "space_group": "C2/c", "property": "Bader charges", "method": {"name": "r²SCAN+U (U = 2.4 eV on Ni), with Bader's analysis of the density", "program": "our DFT code", "known_error": "In our tests on over 100 crystals, our DFT code's and VASP's mean charges of an element differed by 0.01 e in the median, and by about 0.3 e at most, in perchlorates, where our DFT code's match a calculation with all the electrons."}, "notes": ["Sites are numbered by element in the order of the structure's list, and are given only where an element's atoms differ by 0.05 e or more.", "A Bader charge is not an oxidation state: in a salt it's usually smaller, and in an alloy it also counts how the atoms share the space.", "Our own script averages the atoms' charges, and gives any maximum of the density on a bond between two like atoms of a non-metal or metalloid to those atoms.", "The values leave out spin–orbit coupling.", "The remaining notes are on the crystal's structure and ground state.", "In our tests on oxides, the gap in r²SCAN with a U missed measured ones by 0.5 eV on average, and was about as often too wide as too narrow.", "r²SCAN+U can choose the wrong magnetic order, or give one to a crystal that really has none."], "caution": "The crystal's structure or ground state is in some doubt; see the notes after the results.", "values": {"mean_charges_e": {"Ni": 1.44, "Sn": 2.56, "Sb": 3.03, "O": -1.17}, "charges_of_unlike_sites_e": {"O1": -1.03, "O2": -1.25, "O3": -1.24}, "mean_basin_volumes_Å3": {"Ni": 9.5, "Sn": 10.0, "Sb": 9.1, "O": 12.5}}, "structure": {"cell": {"a": 5.377, "b": 9.015, "c": 8.562, "beta": 94.18}, "sites": [["Ni", "4a", 0, 0, 0], ["Sn", "4e", 0, 0.3281, 0.25], ["Sb", "4e", 0, 0.6733, 0.25], ["O", "8f", 0.1322, 0.4945, 0.6176], ["O", "8f", 0.1582, 0.1702, 0.63], ["O", "8f", 0.1736, 0.1641, 0.1313]], "relaxed_in": "r²SCAN+U (U = 2.4 eV on Ni)", "starting_structure": "a calculated one from the Alexandria database"}, "ground_state": {"method": "r²SCAN+U", "program": "our DFT code", "energy_above_hull_meV_per_atom": 207, "magnetic_order": "antiferromagnetic", "kind_of_order_is_decided_in_this_method": false}, "notes_on_the_results": {"notes": ["The remaining notes are on the crystal's structure and ground state.", "The crystal's relaxation began in space group P-31c with 18 atoms in the primitive cell, and didn't keep that symmetry.", "Against the structure on which the magnetic orders were first compared, the lowest one's relaxation strains the crystal by up to 4.7% and shifts atoms by up to 0.16 Å."]}, "run_times": {"this_property": ["Our DFT code, r²SCAN+U single point with Bader charges (36 atoms, 300 k-points, spin-polarised): 2.4 min on 16 vCPUs (AMD EPYC)."]}}